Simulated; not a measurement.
{"material": "amorphous Ti₀.₇Nb₀.₃O₂.₁₅ on GaAs", "family": "amorphous insulators on silicon, germanium and other cubic channels", "design": {"channel": "GaAs", "host": "Ti", "guest": "Nb", "share": 0.3, "nitrogen": 0}, "what": "one periodic stack of amorphous Ti₀.₇Nb₀.₃O₂.₁₅ and GaAs(001), with two interfaces", "formula": "Ga48Nb12Ti28As40O98", "method": "A stack is periodic, with two abrupt interfaces on GaAs(001), and has no native oxide, interlayer, hydrogen or fixed charge. Both of the channel's faces end in Ga. The insulator has just enough extra anions to take the electrons of the faces' cut bonds. The insulator was melted and quenched between the faces by the learned potential PET-MAD, with every mass set to 25 u, under restraints that keep the channel whole, its back bonds free of anions, the anions apart and the film unpolarised. Then r²SCAN relaxed it for up to about eight steps at one k-point, with the channel's inner planes held, and lined up the two sides by the potentials at their atoms. The insulator's edges are medians over 6 cells of the glass alone, which PET-MAD quenched and r²SCAN relaxed. They are from PBE0 with 1/ε∞ of exact exchange, in one snapshot of PET-MAD's zero-point and 300 K vibrations. The channel's edges are HSE06's at r²SCAN's lattice, with the valence edge raised as spin–orbit coupling raises r²SCAN's. The code is our DFT code, but for the channel's lattice and spin–orbit shift and the glass's ε∞, which are VASP's.", "check_against_measurements": {"summary": "This method failed its check, against internal photoemission from one group on 12 channels and photoemission from seven groups on silicon. Between channels, a change in the insulator's conduction edge over the channel's valence edge was 0.68 eV off (root mean square), where 0.5 was allowed and predicting no change gives 0.70. A change of insulator was 0.69 eV off for electrons, against 0.64, and 0.87 for holes, against 0.92. Without silica, both were about twice as far off as predicting no change. Against internal photoemission, the conduction edges of insulators other than silica lay 0.5 eV too low on silicon, on average, and 0.5 eV too high on germanium. Barriers for holes were 0.7 eV too high on average, and Al₂O₃'s and HfO₂'s on silicon 0.9 to 2.3 eV too high. Nine of the alloy channels weren't compared, SiGe among them. The channel's gap, which the barrier for electrons subtracts, is unchecked, as are the density, the permittivity and the bonds.", "properties": {}}, "caveats": ["The potential feels no long-range field, and it sets where the ions near the interface end up, and so the interface's dipole. Melting eight pairs again in r²SCAN moved their mean barriers by up to 0.7 eV, and the standard errors leave that out.", "A stack has a gap if r²SCAN gives it over 0.3 eV at its one k-point. The others are averaged in, and the mean is unsound if they are the majority.", "By our own rule, a cell is partly crystallised if its cations' strongest Bragg peak is over half a perfect crystal's. Glassy ones have 0.15 to 0.4 of it, and some lie between.", "The hybrid's gaps of these glasses can miss those of real films by about 2 eV either way. Silica's is 9.9 eV against a measured 8.9 (Afanas'ev and Stesmans, 2000)."], "this_stack": {"electron_barrier_ev": 1.081, "hole_barrier_ev": 2.734, "r2scan_gap_at_one_k_point_ev": 1.501}, "mean_of_all_stacks": {"electron_barrier_ev": 0.665, "hole_barrier_ev": 3.15, "percent_with_a_gap": 100.0}, "partly_crystallised": false, "strongest_bragg_peak_of_the_cations": 0.279, "mean_atom_of_the_channel_faces": {"bonds_to_insulator_anions": 2.062, "bonds_to_insulator_cations": 0.188, "bonds_along_the_face": 0.0, "share_with_under_four_bonds": 0.062}, "largest_force_left_ev_angstrom": 0.14, "quench_ps": 13.8, "structure_from_learned_potential": {"lattice_angstrom": [[11.336, 0.0, 0.0], [0.0, 11.336, 0.0], [0.0, 0.0, 32.422]], "sites_fractional": [["Ga", 0.9793, 0.9812, 0.4355], ["Ga", 0.2537, 0.2773, 0.4395], ["Ga", 0.0192, 0.5211, 0.4425], ["Ga", 0.228, 0.7556, 0.4418], ["Ga", 0.475, 0.0062, 0.4333], ["Ga", 0.711, 0.2258, 0.4331], ["Ga", 0.4551, 0.4639, 0.4247], ["Ga", 0.7638, 0.778, 0.4371], ["As", 0.1217, 0.3863, 0.3945], ["As", 0.3566, 0.1344, 0.392], ["As", 0.118, 0.8745, 0.3927], ["As", 0.3644, 0.6356, 0.396], ["As", 0.6225, 0.3776, 0.3909], ["As", 0.872, 0.1296, 0.3951], ["As", 0.6172, 0.8796, 0.395], ["As", 0.8764, 0.6303, 0.3972], ["Ga", 0.001, 0.2544, 0.3512], ["Ga", 0.2462, 0.0001, 0.3494], ["Ga", 0.996, 0.7468, 0.3496], ["Ga", 0.2488, 0.5023, 0.3499], ["Ga", 0.4951, 0.2465, 0.3489], ["Ga", 0.748, 0.9999, 0.3508], ["Ga", 0.5005, 0.7502, 0.351], ["Ga", 0.7547, 0.5062, 0.3506], ["As", 0.125, 0.125, 0.3059], ["As", 0.375, 0.375, 0.3059], ["As", 0.125, 0.625, 0.3059], ["As", 0.375, 0.875, 0.3059], ["As", 0.625, 0.125, 0.3059], ["As", 0.875, 0.375, 0.3059], ["As", 0.625, 0.625, 0.3059], ["As", 0.875, 0.875, 0.3059], ["Ga", 0.0, 0.0, 0.2622], ["Ga", 0.25, 0.25, 0.2622], ["Ga", 0.0, 0.5, 0.2622], ["Ga", 0.25, 0.75, 0.2622], ["Ga", 0.5, 0.0, 0.2622], ["Ga", 0.75, 0.25, 0.2622], ["Ga", 0.5, 0.5, 0.2622], ["Ga", 0.75, 0.75, 0.2622], ["As", 0.125, 0.375, 0.2185], ["As", 0.375, 0.125, 0.2185], ["As", 0.125, 0.875, 0.2185], ["As", 0.375, 0.625, 0.2185], ["As", 0.625, 0.375, 0.2185], ["As", 0.875, 0.125, 0.2185], ["As", 0.625, 0.875, 0.2185], ["As", 0.875, 0.625, 0.2185], ["Ga", 0.0, 0.25, 0.1748], ["Ga", 0.25, 0.0, 0.1748], ["Ga", 0.0, 0.75, 0.1748], ["Ga", 0.25, 0.5, 0.1748], ["Ga", 0.5, 0.25, 0.1748], ["Ga", 0.75, 0.0, 0.1748], ["Ga", 0.5, 0.75, 0.1748], ["Ga", 0.75, 0.5, 0.1748], ["As", 0.125, 0.125, 0.1311], ["As", 0.375, 0.375, 0.1311], ["As", 0.125, 0.625, 0.1311], ["As", 0.375, 0.875, 0.1311], ["As", 0.625, 0.125, 0.1311], ["As", 0.875, 0.375, 0.1311], ["As", 0.625, 0.625, 0.1311], ["As", 0.875, 0.875, 0.1311], ["Ga", 0.9969, 0.0011, 0.0877], ["Ga", 0.2505, 0.2498, 0.0859], ["Ga", 0.0047, 0.4993, 0.0846], ["Ga", 0.2493, 0.7458, 0.0861], ["Ga", 0.4961, 0.0039, 0.0891], ["Ga", 0.748, 0.2568, 0.0869], ["Ga", 0.5024, 0.5028, 0.0848], ["Ga", 0.7476, 0.755, 0.0849], ["As", 0.1319, 0.3713, 0.0379], ["As", 0.378, 0.1261, 0.0436], ["As", 0.1239, 0.8777, 0.0458], ["As", 0.3783, 0.6267, 0.0395], ["As", 0.6317, 0.3816, 0.0397], ["As", 0.868, 0.1261, 0.045], ["As", 0.6156, 0.8875, 0.0441], ["As", 0.8809, 0.6295, 0.0394], ["Ga", 0.9919, 0.2423, 0.9998], ["Ga", 0.2694, 0.98, 0.0028], ["Ga", 0.0135, 0.7538, 0.9975], ["Ga", 0.2862, 0.4736, 0.9955], ["Ga", 0.5038, 0.2487, 0.9986], ["Ga", 0.7022, 0.0472, 0.0019], ["Ga", 0.4774, 0.7854, 0.998], ["Ga", 0.7909, 0.4777, 0.9968], ["Ti", 0.4647, 0.0778, 0.8155], ["Ti", 0.8466, 0.3449, 0.5109], ["O", 0.9791, 0.1023, 0.8123], ["Ti", 0.6026, 0.7723, 0.9053], ["Ti", 0.5889, 0.4391, 0.7261], ["O", 0.2838, 0.9353, 0.6616], ["O", 0.821, 0.8275, 0.542], ["O", 0.6064, 0.146, 0.9688], ["O", 0.469, 0.8435, 0.7111], ["O", 0.4474, 0.5069, 0.868], ["O", 0.1315, 0.6455, 0.8842], ["O", 0.86, 0.6536, 0.5873], ["O", 0.744, 0.8477, 0.891], ["O", 0.2699, 0.3215, 0.5597], ["O", 0.1265, 0.4278, 0.8404], ["Ti", 0.893, 0.1845, 0.5857], ["Ti", 0.5282, 0.1846, 0.7196], ["O", 0.6529, 0.2225, 0.838], ["Ti", 0.1442, 0.952, 0.6903], ["Ti", 0.6953, 0.3549, 0.8044], ["Ti", 0.0974, 0.1416, 0.5222], ["O", 0.5171, 0.7093, 0.7945], ["O", 0.4569, 0.8165, 0.8884], ["O", 0.4972, 0.2385, 0.6132], ["O", 0.9959, 0.9949, 0.8956], ["O", 0.2832, 0.5212, 0.9394], ["O", 0.7225, 0.4467, 0.849], ["O", 0.9056, 0.6345, 0.7101], ["O", 0.9762, 0.3755, 0.6991], ["O", 0.7368, 0.4659, 0.7083], ["Ti", 0.9407, 0.5092, 0.5772], ["O", 0.7301, 0.0493, 0.5101], ["O", 0.9003, 0.9101, 0.7438], ["O", 0.5926, 0.1247, 0.4487], ["O", 0.0532, 0.0527, 0.6641], ["O", 0.5943, 0.6879, 0.5612], ["O", 0.4856, 0.3556, 0.6954], ["Ti", 0.1326, 0.0636, 0.9162], ["Ti", 0.4117, 0.4303, 0.9194], ["O", 0.0187, 0.0194, 0.49], ["Ti", 0.866, 0.9814, 0.5164], ["O", 0.5306, 0.596, 0.7159], ["O", 0.2537, 0.4034, 0.7282], ["O", 0.3719, 0.8866, 0.9749], ["Nb", 0.4202, 0.3477, 0.5783], ["O", 0.0807, 0.2078, 0.5773], ["O", 0.371, 0.3737, 0.4578], ["O", 0.8784, 0.3493, 0.9804], ["Ti", 0.4603, 0.5619, 0.8158], ["O", 0.9184, 0.1889, 0.5232], ["O", 0.4138, 0.7267, 0.628], ["Ti", 0.9174, 0.3189, 0.9201], ["O", 0.4075, 0.8311, 0.5473], ["O", 0.9351, 0.4084, 0.4721], ["O", 0.1608, 0.2639, 0.6622], ["O", 0.06, 0.7791, 0.5684], ["Ti", 0.4256, 0.8731, 0.6574], ["O", 0.3526, 0.9653, 0.8284], ["O", 0.787, 0.5104, 0.5299], ["Nb", 0.8959, 0.4716, 0.7314], ["O", 0.2036, 0.8105, 0.4977], ["O", 0.1493, 0.7007, 0.9694], ["O", 0.9292, 0.2864, 0.8658], ["Nb", 0.7416, 0.6667, 0.5375], ["Ti", 0.921, 0.8329, 0.5894], ["Ti", 0.5957, 0.112, 0.6199], ["O", 0.5711, 0.4701, 0.7871], ["O", 0.4798, 0.2728, 0.9032], ["O", 0.4609, 0.5095, 0.5771], ["Ti", 0.1551, 0.4847, 0.8923], ["O", 0.3672, 0.1748, 0.7048], ["Nb", 0.6826, 0.4956, 0.9039], ["O", 0.6385, 0.6403, 0.8783], ["O", 0.8625, 0.8895, 0.4616], ["O", 0.9649, 0.8035, 0.9415], ["O", 0.5227, 0.0749, 0.7639], ["O", 0.8351, 0.3873, 0.7787], ["O", 0.8091, 0.9583, 0.972], ["O", 0.877, 0.354, 0.57], ["Ti", 0.1183, 0.7624, 0.9205], ["O", 0.3164, 0.5307, 0.7962], ["O", 0.118, 0.2815, 0.7826], ["O", 0.1528, 0.044, 0.9697], ["Ti", 0.3612, 0.9407, 0.8834], ["Ti", 0.3154, 0.3157, 0.6868], ["Nb", 0.8929, 0.7955, 0.701], ["Ti", 0.984, 0.0435, 0.7601], ["O", 0.7303, 0.3155, 0.9133], ["O", 0.5281, 0.964, 0.6324], ["O", 0.6255, 0.2889, 0.7523], ["O", 0.7408, 0.1469, 0.596], ["O", 0.0298, 0.4366, 0.9199], ["O", 0.3918, 0.3523, 0.9762], ["O", 0.7607, 0.0791, 0.9025], ["Ti", 0.0089, 0.2067, 0.6803], ["O", 0.0638, 0.454, 0.6087], ["O", 0.2214, 0.032, 0.5352], ["O", 0.2742, 0.3548, 0.8933], ["O", 0.3178, 0.3781, 0.6309], ["O", 0.2054, 0.8948, 0.901], ["O", 0.3135, 0.084, 0.9114], ["Ti", 0.0487, 0.2334, 0.8325], ["O", 0.0447, 0.5222, 0.7637], ["O", 0.708, 0.7008, 0.483], ["O", 0.5516, 0.0671, 0.5611], ["O", 0.9264, 0.9977, 0.5725], ["Nb", 0.1737, 0.4381, 0.7796], ["Nb", 0.5801, 0.1419, 0.5133], ["Ti", 0.1345, 0.6822, 0.5293], ["O", 0.2724, 0.6389, 0.553], ["O", 0.7148, 0.2774, 0.4887], ["Nb", 0.8538, 0.9383, 0.9186], ["O", 0.0084, 0.1991, 0.9425], ["O", 0.5176, 0.0557, 0.8716], ["O", 0.3585, 0.8842, 0.4525], ["Nb", 0.4265, 0.6751, 0.5754], ["O", 0.798, 0.5343, 0.9411], ["O", 0.0294, 0.5577, 0.5355], ["Nb", 0.5653, 0.7378, 0.7392], ["Ti", 0.3334, 0.2156, 0.8776], ["O", 0.5572, 0.48, 0.9402], ["O", 0.0592, 0.8151, 0.6926], ["O", 0.5865, 0.7432, 0.9582], ["Nb", 0.3272, 0.9287, 0.5112], ["O", 0.5112, 0.2866, 0.5321], ["O", 0.1582, 0.1735, 0.8691], ["O", 0.3786, 0.2104, 0.8235], ["O", 0.9331, 0.1583, 0.7275], ["O", 0.9154, 0.2318, 0.6383], ["Nb", 0.6358, 0.1823, 0.8943], ["O", 0.4405, 0.0495, 0.4921], ["O", 0.7174, 0.7742, 0.7242], ["O", 0.133, 0.009, 0.743], ["Ti", 0.1636, 0.3282, 0.6076], ["O", 0.8681, 0.8355, 0.6442], ["O", 0.121, 0.6323, 0.4669], ["O", 0.6143, 0.1363, 0.6771], ["O", 0.1654, 0.2214, 0.483]]}, "structure_after_r2scan": {"lattice_angstrom": [[11.336, 0.0, 0.0], [0.0, 11.336, 0.0], [0.0, 0.0, 32.422]], "sites_fractional": [["Ga", 0.9804, 0.9716, 0.4345], ["Ga", 0.2578, 0.2672, 0.4404], ["Ga", 0.0174, 0.5033, 0.4401], ["Ga", 0.2307, 0.7436, 0.441], ["Ga", 0.4801, 0.9935, 0.4346], ["Ga", 0.7124, 0.2162, 0.4346], ["Ga", 0.4574, 0.4569, 0.4262], ["Ga", 0.7661, 0.7623, 0.4361], ["As", 0.126, 0.3748, 0.3938], ["As", 0.3615, 0.1257, 0.3938], ["As", 0.1205, 0.8671, 0.3927], ["As", 0.3665, 0.6267, 0.3959], ["As", 0.6246, 0.3712, 0.3926], ["As", 0.8724, 0.1227, 0.3957], ["As", 0.6206, 0.8708, 0.3953], ["As", 0.8787, 0.6202, 0.3958], ["Ga", 0.9988, 0.2496, 0.351], ["Ga", 0.2459, 0.9982, 0.3498], ["Ga", 0.9953, 0.7443, 0.3493], ["Ga", 0.2475, 0.4986, 0.3497], ["Ga", 0.494, 0.2442, 0.3497], ["Ga", 0.747, 0.9969, 0.3508], ["Ga", 0.4991, 0.7474, 0.3508], ["Ga", 0.7518, 0.5017, 0.3503], ["As", 0.125, 0.125, 0.3059], ["As", 0.375, 0.375, 0.3059], ["As", 0.125, 0.625, 0.3059], ["As", 0.375, 0.875, 0.3059], ["As", 0.625, 0.125, 0.3059], ["As", 0.875, 0.375, 0.3059], ["As", 0.625, 0.625, 0.3059], ["As", 0.875, 0.875, 0.3059], ["Ga", 0.0, 0.0, 0.2622], ["Ga", 0.25, 0.25, 0.2622], ["Ga", 0.0, 0.5, 0.2622], ["Ga", 0.25, 0.75, 0.2622], ["Ga", 0.5, 0.0, 0.2622], ["Ga", 0.75, 0.25, 0.2622], ["Ga", 0.5, 0.5, 0.2622], ["Ga", 0.75, 0.75, 0.2622], ["As", 0.125, 0.375, 0.2185], ["As", 0.375, 0.125, 0.2185], ["As", 0.125, 0.875, 0.2185], ["As", 0.375, 0.625, 0.2185], ["As", 0.625, 0.375, 0.2185], ["As", 0.875, 0.125, 0.2185], ["As", 0.625, 0.875, 0.2185], ["As", 0.875, 0.625, 0.2185], ["Ga", 0.0, 0.25, 0.1748], ["Ga", 0.25, 0.0, 0.1748], ["Ga", 0.0, 0.75, 0.1748], ["Ga", 0.25, 0.5, 0.1748], ["Ga", 0.5, 0.25, 0.1748], ["Ga", 0.75, 0.0, 0.1748], ["Ga", 0.5, 0.75, 0.1748], ["Ga", 0.75, 0.5, 0.1748], ["As", 0.125, 0.125, 0.1311], ["As", 0.375, 0.375, 0.1311], ["As", 0.125, 0.625, 0.1311], ["As", 0.375, 0.875, 0.1311], ["As", 0.625, 0.125, 0.1311], ["As", 0.875, 0.375, 0.1311], ["As", 0.625, 0.625, 0.1311], ["As", 0.875, 0.875, 0.1311], ["Ga", 0.0004, 0.9993, 0.088], ["Ga", 0.2497, 0.2508, 0.0864], ["Ga", 0.0032, 0.5009, 0.0851], ["Ga", 0.2552, 0.7404, 0.0871], ["Ga", 0.4962, 0.0033, 0.09], ["Ga", 0.7494, 0.2561, 0.0874], ["Ga", 0.5049, 0.5025, 0.0843], ["Ga", 0.7496, 0.7516, 0.0851], ["As", 0.136, 0.3786, 0.0391], ["As", 0.3784, 0.1249, 0.0444], ["As", 0.1312, 0.8721, 0.0484], ["As", 0.3848, 0.6294, 0.0375], ["As", 0.6363, 0.3816, 0.0395], ["As", 0.8763, 0.1303, 0.0457], ["As", 0.6175, 0.8873, 0.0457], ["As", 0.8794, 0.626, 0.039], ["Ga", 0.995, 0.2564, 0.0018], ["Ga", 0.2732, 0.9769, 0.0045], ["Ga", 0.0197, 0.7498, 0.0011], ["Ga", 0.2897, 0.476, 0.9945], ["Ga", 0.5062, 0.2477, 0.0014], ["Ga", 0.7165, 0.0413, 0.0056], ["Ga", 0.4884, 0.7889, 0.9962], ["Ga", 0.7895, 0.4775, 0.993], ["Ti", 0.5211, 0.099, 0.8277], ["Ti", 0.856, 0.3266, 0.5106], ["O", 0.9953, 0.0373, 0.8109], ["Ti", 0.617, 0.7864, 0.9042], ["Ti", 0.6076, 0.3962, 0.7256], ["O", 0.2954, 0.9035, 0.6574], ["O", 0.8332, 0.7945, 0.5394], ["O", 0.6166, 0.1436, 0.9718], ["O", 0.4793, 0.8023, 0.7087], ["O", 0.4812, 0.4807, 0.868], ["O", 0.1311, 0.6344, 0.8887], ["O", 0.8698, 0.6189, 0.5839], ["O", 0.764, 0.8622, 0.8922], ["O", 0.2809, 0.284, 0.5642], ["O", 0.1525, 0.4486, 0.8385], ["Ti", 0.9059, 0.1627, 0.5855], ["Ti", 0.5425, 0.1448, 0.7247], ["O", 0.6572, 0.2081, 0.8418], ["Ti", 0.1536, 0.9065, 0.6855], ["Ti", 0.7079, 0.3326, 0.8076], ["Ti", 0.1066, 0.1192, 0.5219], ["O", 0.5374, 0.6738, 0.7915], ["O", 0.4674, 0.825, 0.8916], ["O", 0.5148, 0.2059, 0.617], ["O", 0.0102, 0.9975, 0.9007], ["O", 0.2869, 0.5052, 0.9374], ["O", 0.7263, 0.4434, 0.8471], ["O", 0.9197, 0.5877, 0.705], ["O", 0.994, 0.3227, 0.7046], ["O", 0.7562, 0.4196, 0.7071], ["Ti", 0.9615, 0.4778, 0.5808], ["O", 0.7424, 0.0257, 0.5113], ["O", 0.9166, 0.8522, 0.742], ["O", 0.5964, 0.1127, 0.4502], ["O", 0.0573, 0.0066, 0.6607], ["O", 0.5992, 0.6528, 0.5588], ["O", 0.4988, 0.3084, 0.6985], ["Ti", 0.1287, 0.0826, 0.9258], ["Ti", 0.4175, 0.4028, 0.92], ["O", 0.0243, 0.0007, 0.4895], ["Ti", 0.8749, 0.9493, 0.5157], ["O", 0.5462, 0.553, 0.7136], ["O", 0.2677, 0.3518, 0.7323], ["O", 0.3838, 0.8975, 0.9709], ["Nb", 0.4313, 0.314, 0.5829], ["O", 0.0899, 0.1751, 0.5787], ["O", 0.3706, 0.3684, 0.4589], ["O", 0.8818, 0.3507, 0.9774], ["Ti", 0.4795, 0.5294, 0.8142], ["O", 0.9316, 0.174, 0.5248], ["O", 0.4195, 0.6931, 0.6268], ["Ti", 0.9146, 0.3042, 0.9166], ["O", 0.4127, 0.8001, 0.5476], ["O", 0.9345, 0.3868, 0.4687], ["O", 0.1755, 0.2136, 0.6648], ["O", 0.07, 0.7396, 0.566], ["Ti", 0.4371, 0.8385, 0.6554], ["O", 0.3882, 0.0258, 0.8581], ["O", 0.7828, 0.4805, 0.5253], ["Nb", 0.9127, 0.4292, 0.7322], ["O", 0.216, 0.7804, 0.4979], ["O", 0.1557, 0.6879, 0.9739], ["O", 0.9385, 0.2449, 0.8646], ["Nb", 0.7476, 0.6356, 0.5351], ["Ti", 0.9328, 0.798, 0.5867], ["Ti", 0.6117, 0.0781, 0.6224], ["O", 0.5863, 0.4367, 0.7846], ["O", 0.4871, 0.2469, 0.9081], ["O", 0.467, 0.4761, 0.5814], ["Ti", 0.1617, 0.4743, 0.893], ["O", 0.383, 0.1278, 0.71], ["Nb", 0.6744, 0.499, 0.9008], ["O", 0.6462, 0.6506, 0.878], ["O", 0.8686, 0.8713, 0.4597], ["O", 0.9756, 0.8014, 0.9457], ["O", 0.5401, 0.0538, 0.7754], ["O", 0.852, 0.3587, 0.7812], ["O", 0.8132, 0.9368, 0.9782], ["O", 0.8842, 0.3347, 0.572], ["Ti", 0.1246, 0.7506, 0.9248], ["O", 0.3393, 0.5004, 0.7929], ["O", 0.1211, 0.2587, 0.7917], ["O", 0.1415, 0.0223, 0.9758], ["Ti", 0.3624, 0.9374, 0.9075], ["Ti", 0.329, 0.2676, 0.6911], ["Nb", 0.9049, 0.7473, 0.6967], ["Ti", 0.9979, 0.9856, 0.7577], ["O", 0.7432, 0.3218, 0.9117], ["O", 0.5453, 0.9265, 0.6321], ["O", 0.6462, 0.2536, 0.7545], ["O", 0.7589, 0.1159, 0.6002], ["O", 0.0212, 0.4234, 0.9122], ["O", 0.3918, 0.3465, 0.9776], ["O", 0.8017, 0.1015, 0.9206], ["Ti", 0.0212, 0.1594, 0.6807], ["O", 0.0823, 0.4206, 0.613], ["O", 0.2311, 0.0083, 0.5336], ["O", 0.2827, 0.3387, 0.8901], ["O", 0.3292, 0.3368, 0.6356], ["O", 0.2175, 0.8759, 0.9059], ["O", 0.3059, 0.0937, 0.9263], ["Ti", 0.0487, 0.174, 0.8322], ["O", 0.0629, 0.492, 0.7605], ["O", 0.7141, 0.6798, 0.4815], ["O", 0.5679, 0.0427, 0.5637], ["O", 0.9388, 0.9633, 0.5702], ["Nb", 0.1873, 0.4118, 0.7821], ["Nb", 0.5927, 0.1166, 0.515], ["Ti", 0.1433, 0.6444, 0.5263], ["O", 0.2848, 0.6021, 0.5488], ["O", 0.723, 0.2548, 0.4914], ["Nb", 0.8694, 0.9397, 0.9249], ["O", 0.0307, 0.2059, 0.9464], ["O", 0.5959, 0.0371, 0.8823], ["O", 0.3581, 0.8723, 0.4518], ["Nb", 0.4331, 0.6418, 0.5739], ["O", 0.7838, 0.543, 0.9402], ["O", 0.0446, 0.5131, 0.5363], ["Nb", 0.5791, 0.6966, 0.7356], ["Ti", 0.3349, 0.1875, 0.8761], ["O", 0.5601, 0.4629, 0.9407], ["O", 0.0721, 0.7687, 0.6862], ["O", 0.5992, 0.7526, 0.957], ["Nb", 0.3359, 0.9017, 0.5115], ["O", 0.5191, 0.257, 0.5357], ["O", 0.1704, 0.1469, 0.868], ["O", 0.418, 0.2211, 0.8273], ["O", 0.9442, 0.1041, 0.7275], ["O", 0.9366, 0.2064, 0.6387], ["Nb", 0.6507, 0.1705, 0.9083], ["O", 0.4602, 0.0159, 0.4945], ["O", 0.7305, 0.7309, 0.7192], ["O", 0.1467, 0.958, 0.7389], ["Ti", 0.1759, 0.2894, 0.6116], ["O", 0.8763, 0.7959, 0.6409], ["O", 0.1166, 0.6129, 0.4664], ["O", 0.624, 0.0927, 0.6815], ["O", 0.1714, 0.2057, 0.4838]]}, "definitions": "The barrier for holes is the channel's valence edge less the insulator's, and that for electrons is the insulator's conduction edge less the channel's. By our own rule, the glass's valence edge passes over one filled level for every 20 anions, which in oxides usually puts it 0.2 to 0.7 eV under the highest, and with nitrogen can put it further. Its conduction edge passes over up to as many empty levels that are spread over fewer than ten atoms.", "run_times": ["r²SCAN and HSE06 on the channel's crystal in our DFT code (8 atoms): 46 s on 16 vCPUs (Intel Xeon).", "melt, quench and vibrations of the glass with PET-MAD, 6 runs (104 atoms): 1,478 to 1,916 s each on 4 vCPUs (AMD EPYC).", "r²SCAN relaxation of the glass in our DFT code, 6 runs (104 atoms): 357 to 1,342 s each on 16 vCPUs (AMD EPYC, Intel Xeon).", "levels of the glass in our DFT code, once with HSE06 and twice with dielectric-dependent PBE0, 6 runs (104 atoms): 288 to 648 s each on 16 vCPUs (AMD EPYC).", "melt and quench of the insulator on the channel with PET-MAD, 10 runs (226 atoms): 824 to 3,261 s each on 16 vCPUs (AMD EPYC).", "r²SCAN relaxation of the stack in our DFT code, 10 runs (226 atoms): 227 to 1,166 s each on 16 vCPUs (AMD EPYC, Intel Xeon)."]}